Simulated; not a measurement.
{"material": "amorphous SiO₂/largely crystalline HfO₂ with an oxide layer of 75% Li and 25% Pb", "family": "dipole layers between amorphous silica and largely crystalline hafnia", "design": {"dopant": "Li", "codopant": "Pb", "share": 25}, "added_cations_1e14_per_cm2": {"Li": 5.44, "Pb": 1.81}, "method": "Learned potentials made this structure. NEP89 quenched the two films, and PET-MAD relaxed them, and then, with every mass set to 25 u, melted the middle of the stack at 5000 K, held it at 3200 K for 4.5 ps, cooled it to 1400 K in 9 ps and then to 100 K, and relaxed it. r²SCAN at 500 eV (PAW, Γ point, dipole correction) then relaxed it for up to 12 steps, towards 0.12 eV/Å. Atoms tagged 0 stayed where the potentials put them, and those tagged 2 moved as one body. The undoped stacks' and crystalline oxides' values were calculated beforehand in the DFT code, with the same PAW files. A threshold shift is the vacuum step of a blank, which is the same stack with a layer of HfO₂, less this stack's.", "check_against_measurements": "This method missed its check: for six elements, differences between mean shifts were 0.32 V off, where 0.25 was allowed and predicting no change gives 0.44. That supports a large change's direction, and not its size. The other quantities are unchecked. No measured shift was compared for Li. No measured shift was compared for Pb.", "limits": "There is no silicon channel, gate metal or fixed charge, and the layer was put at the interface by hand. The potentials have no explicit long-range electrostatics. PET-MAD's energies favour large dipoles more than r²SCAN's do, so it probably exaggerates differences between layers. The slab's free faces can set its gap. The melt's height is fixed by an assumed volume for each oxide, which the added thickness mostly repeats.", "note": "This is one small glass. Its step scatters from glass to glass by 0.6 to 1.2 V, depending on the layer, so only the mean of many is a prediction. A state's shares are as the DFT code divides it among the atoms, and another division would give other shares.", "zero_of_the_shifts": "The blank only adds HfO₂ to HfO₂, which should shift nothing, yet its vacuum step lies 0.26 ± 0.05 V from that of the stack with no layer, for an unknown cause. So the zero of these shifts is unsure by about that much, and those from the blank were mostly more negative than the measured ones.", "threshold_shift_of_all_cells_V": {"mean": -0.996, "standard_error": 0.079, "cells": 126, "mean_from_the_stack_with_no_layer": -0.726}, "r2SCAN": {"vacuum_step_hafnia_less_silica_eV": -0.983, "slab_gap_eV": 3.99, "highest_filled_state_shares": {"O": 0.92, "Si": 0.0, "Hf": 0.04, "Pb": 0.02, "Li": 0.01}, "lowest_empty_state_shares": {"O": 0.42, "Si": 0.0, "Hf": 0.58, "Pb": 0.0, "Li": 0.0}, "threshold_shift_V": -0.071, "largest_force_left_eV_per_angstrom": 0.099, "dopants": {"Li": {"effective_coordination_number": 2.98, "oxygen_bond_angstrom": 1.944, "share_of_its_oxygens_on_Si": 0.25, "share_of_its_oxygens_on_Hf": 0.81}, "Pb": {"effective_coordination_number": 3.52, "oxygen_bond_angstrom": 2.331, "share_of_its_oxygens_on_Si": 0.75, "share_of_its_oxygens_on_Hf": 0.5}}, "Si_O_Si_bridges": 45, "oxygens_on_one_Si": 6, "O_O_bonds": 0}, "structure_from_the_learned_potentials": {"cell_angstrom": [10.5, 10.5, 28.0], "elements": "O Si O O O Si Si Si Si O O Si O O Si O O Si O O O Si O O O O O Si Si Si O O O O O Si O Si O Si O O O Si Si O O O Si Si O O Si O Si O O O O O O Si O O Si O O O O O O Si Hf O O Hf O Hf O Hf O O Hf O Hf O O O O O Hf Hf Hf O O Hf O O O Hf O Hf O Hf O O O O Hf Hf Hf Hf O Hf O O O Hf O O O O O Hf O Hf O O O O Hf O O O O Hf O O O O O Hf O O Pb O O Li Pb O Li O O Li Li Li Li", "tags": "0001011010000111101011011110001101000101110000011001111010000110010101112222112111222211111122212211222211112211122221122121221111122111212222111111111111111", "positions_angstrom": [[9.705, 2.914, 5.286], [5.353, 4.503, 6.697], [2.316, 9.972, 5.811], [5.952, 3.773, 10.649], [0.91, 6.389, 7.627], [9.102, 5.371, 13.427], [5.962, 0.146, 11.496], [0.956, 6.766, 6.028], [0.134, 7.088, 11.266], [6.154, 0.969, 7.893], [7.594, 1.298, 5.724], [10.492, 2.656, 8.437], [0.578, 3.699, 7.341], [7.791, 8.808, 10.054], [4.758, 2.664, 10.89], [1.316, 7.004, 10.113], [1.868, 10.124, 10.379], [9.18, 1.547, 6.063], [5.191, 10.079, 10.142], [6.654, 5.392, 6.318], [0.942, 3.987, 11.708], [1.798, 9.561, 11.933], [1.204, 1.643, 8.815], [1.126, 0.226, 12.876], [6.168, 9.57, 12.671], [5.215, 1.531, 11.97], [8.842, 4.304, 12.182], [7.882, 5.614, 7.323], [3.874, 9.891, 6.348], [2.011, 6.292, 8.813], [10.208, 6.353, 12.674], [6.644, 6.278, 10.053], [5.508, 2.968, 6.18], [2.739, 5.747, 12.212], [10.183, 0.298, 5.713], [0.75, 9.684, 6.276], [4.953, 0.424, 5.645], [7.919, 7.255, 9.613], [9.308, 1.839, 7.662], [2.385, 4.55, 11.21], [9.796, 0.094, 9.729], [3.46, 3.371, 11.487], [0.666, 5.363, 5.204], [6.073, 1.426, 6.327], [3.725, 6.947, 6.51], [9.153, 5.271, 6.479], [5.13, 4.514, 8.318], [2.391, 4.878, 9.585], [9.962, 3.407, 11.412], [10.303, 4.247, 6.02], [4.221, 5.457, 6.053], [9.853, 3.29, 9.797], [0.849, 0.108, 9.231], [9.117, 10.027, 12.101], [6.325, 4.758, 9.433], [3.804, 10.355, 7.912], [9.871, 1.987, 12.145], [2.442, 7.147, 5.574], [4.506, 8.368, 6.273], [0.769, 9.697, 7.91], [0.193, 8.203, 5.811], [8.53, 10.163, 10.588], [7.345, 0.729, 10.788], [7.91, 7.113, 7.974], [4.909, 0.551, 8.862], [0.583, 8.479, 11.909], [7.689, 4.542, 8.544], [4.383, 1.948, 9.492], [3.37, 6.848, 8.106], [3.171, 9.028, 12.528], [9.3, 6.829, 10.341], [10.053, 0.604, 12.924], [0.954, 6.594, 22.357], [0.946, 2.592, 20.789], [0.954, 5.117, 20.973], [4.452, 1.34, 22.369], [8.129, 2.708, 16.685], [4.328, 0.852, 18.451], [2.704, 5.444, 22.789], [0.885, 0.455, 18.8], [2.727, 4.466, 19.199], [6.454, 8.368, 15.334], [6.202, 4.004, 21.263], [6.204, 0.192, 22.796], [0.95, 1.337, 22.369], [7.95, 10.371, 20.975], [7.716, 7.818, 18.042], [2.684, 9.928, 19.184], [2.406, 1.765, 18.184], [9.68, 1.638, 18.479], [9.614, 4.159, 16.758], [2.679, 3.487, 17.049], [7.953, 6.593, 22.36], [4.449, 7.841, 20.782], [0.952, 10.372, 20.968], [6.248, 3.51, 17.301], [2.701, 2.634, 22.743], [7.947, 2.594, 20.783], [7.827, 5.281, 17.028], [9.531, 1.064, 16.357], [6.205, 7.883, 22.737], [7.952, 1.342, 22.367], [4.453, 10.368, 20.98], [2.702, 4.002, 21.267], [9.632, 4.524, 19.042], [4.32, 4.706, 17.256], [0.402, 10.241, 17.018], [7.758, 6.189, 13.924], [6.202, 9.255, 21.265], [9.701, 9.258, 21.253], [6.284, 8.91, 17.295], [6.114, 6.179, 15.374], [4.691, 6.632, 14.139], [4.453, 6.588, 22.364], [2.696, 7.886, 22.734], [9.695, 2.638, 22.745], [7.948, 7.843, 20.774], [1.061, 5.899, 18.899], [9.782, 4.701, 14.743], [9.703, 5.448, 22.787], [4.452, 5.117, 20.974], [9.652, 9.776, 19.308], [9.703, 7.889, 22.724], [4.337, 5.909, 18.777], [4.449, 2.59, 20.784], [2.701, 9.254, 21.259], [6.263, 1.884, 18.664], [2.673, 7.013, 18.52], [0.296, 2.605, 16.136], [6.255, 4.792, 19.092], [8.171, 6.115, 18.863], [9.704, 0.194, 22.785], [6.202, 5.442, 22.788], [9.993, 6.958, 18.443], [4.553, 2.267, 16.91], [7.918, 0.75, 19.004], [2.698, 0.192, 22.788], [4.488, 9.923, 17.14], [7.952, 5.121, 20.972], [0.954, 7.843, 20.771], [6.199, 2.634, 22.738], [9.7, 4.005, 21.268], [6.222, 9.842, 19.191], [1.06, 4.878, 17.172], [8.117, 8.648, 13.916], [9.433, 0.573, 14.398], [5.987, 4.19, 15.375], [4.928, 8.966, 14.146], [4.413, 7.229, 11.906], [2.781, 3.699, 15.101], [4.539, 2.977, 14.972], [7.894, 10.424, 17.124], [5.308, 7.048, 17.317], [3.074, 8.709, 17.812], [3.216, 5.321, 14.112], [9.464, 8.654, 17.877], [1.0, 3.498, 14.561]]}, "structure_after_r2SCAN": {"cell_angstrom": [10.5, 10.5, 28.0], "elements": "O Si O O O Si Si Si Si O O Si O O Si O O Si O O O Si O O O O O Si Si Si O O O O O Si O Si O Si O O O Si Si O O O Si Si O O Si O Si O O O O O O Si O O Si O O O O O O Si Hf O O Hf O Hf O Hf O O Hf O Hf O O O O O Hf Hf Hf O O Hf O O O Hf O Hf O Hf O O O O Hf Hf Hf Hf O Hf O O O Hf O O O O O Hf O Hf O O O O Hf O O O O Hf O O O O O Hf O O Pb O O Li Pb O Li O O Li Li Li Li", "tags": "0001011010000111101011011110001101000101110000011001111010000110010101112222112111222211111122212211222211112211122221122121221111122111212222111111111111111", "positions_angstrom": [[9.705, 2.914, 5.286], [5.353, 4.503, 6.697], [2.316, 9.972, 5.811], [5.935, 3.804, 10.648], [0.91, 6.389, 7.627], [9.018, 5.453, 13.266], [5.987, 0.195, 11.456], [0.956, 6.766, 6.028], [0.183, 7.191, 11.23], [6.154, 0.969, 7.893], [7.594, 1.298, 5.724], [10.492, 2.656, 8.437], [0.578, 3.699, 7.341], [7.686, 8.878, 9.926], [4.748, 2.69, 10.865], [1.349, 7.088, 10.067], [1.859, 10.122, 10.35], [9.18, 1.547, 6.063], [5.187, 10.098, 10.138], [6.654, 5.392, 6.318], [0.932, 3.948, 11.751], [1.868, 9.645, 11.931], [1.204, 1.643, 8.815], [1.122, 0.336, 12.777], [6.234, 9.605, 12.588], [5.226, 1.568, 11.945], [8.798, 4.33, 12.068], [7.882, 5.614, 7.323], [3.874, 9.891, 6.348], [2.011, 6.292, 8.813], [10.178, 6.383, 12.545], [6.67, 6.296, 10.054], [5.508, 2.968, 6.18], [2.692, 5.814, 12.095], [10.183, 0.298, 5.713], [0.75, 9.684, 6.276], [4.953, 0.424, 5.645], [7.909, 7.315, 9.591], [9.308, 1.839, 7.662], [2.348, 4.55, 11.19], [9.76, 0.12, 9.618], [3.444, 3.392, 11.455], [0.666, 5.363, 5.204], [6.073, 1.426, 6.327], [3.725, 6.947, 6.51], [9.153, 5.271, 6.479], [5.13, 4.514, 8.318], [2.303, 4.86, 9.564], [9.941, 3.439, 11.349], [10.303, 4.247, 6.02], [4.221, 5.457, 6.053], [9.884, 3.396, 9.735], [0.835, 0.113, 9.216], [9.186, 9.938, 11.923], [6.332, 4.778, 9.434], [3.804, 10.355, 7.912], [9.781, 1.96, 11.922], [2.442, 7.147, 5.574], [4.506, 8.368, 6.273], [0.769, 9.697, 7.91], [0.193, 8.203, 5.811], [8.494, 10.182, 10.472], [7.356, 0.784, 10.736], [7.91, 7.113, 7.974], [4.909, 0.551, 8.862], [0.766, 8.461, 12.01], [7.689, 4.542, 8.544], [4.38, 1.957, 9.474], [3.37, 6.848, 8.106], [3.283, 9.218, 12.517], [9.338, 7.044, 10.291], [10.028, 0.607, 12.726], [1.072, 6.879, 21.987], [1.064, 2.877, 20.419], [1.072, 5.402, 20.604], [4.57, 1.625, 22.0], [8.218, 2.842, 16.46], [4.426, 1.102, 18.136], [2.821, 5.729, 22.42], [1.019, 0.694, 18.438], [2.896, 4.704, 18.804], [6.398, 8.442, 15.069], [6.319, 4.288, 20.893], [6.322, 0.477, 22.426], [1.068, 1.622, 21.999], [8.068, 10.656, 20.605], [7.887, 8.043, 17.587], [2.826, 10.173, 18.818], [2.505, 2.021, 17.836], [9.845, 1.905, 18.141], [9.717, 4.284, 16.529], [2.849, 3.75, 16.72], [8.07, 6.878, 21.99], [4.566, 8.126, 20.412], [1.07, 10.657, 20.598], [6.41, 3.703, 16.984], [2.818, 2.919, 22.374], [8.065, 2.878, 20.414], [7.906, 5.438, 16.751], [9.644, 1.227, 16.018], [6.322, 8.168, 22.367], [8.069, 1.627, 21.998], [4.571, 10.653, 20.611], [2.82, 4.287, 20.898], [9.746, 4.772, 18.718], [4.466, 5.159, 16.748], [0.541, 10.454, 16.669], [7.676, 6.285, 13.685], [6.32, 9.54, 20.895], [9.819, 9.543, 20.884], [6.421, 9.191, 16.972], [5.934, 6.298, 15.264], [4.576, 6.746, 13.976], [4.57, 6.873, 21.995], [2.814, 8.171, 22.365], [9.812, 2.923, 22.376], [8.066, 8.128, 20.405], [1.173, 6.129, 18.527], [9.755, 4.844, 14.562], [9.821, 5.733, 22.418], [4.569, 5.402, 20.604], [9.759, 10.03, 18.934], [9.82, 8.174, 22.355], [4.437, 6.176, 18.47], [4.566, 2.874, 20.414], [2.818, 9.539, 20.89], [6.354, 2.082, 18.36], [2.761, 7.258, 18.181], [0.35, 2.772, 15.746], [6.315, 4.996, 18.76], [8.283, 6.386, 18.501], [9.821, 0.479, 22.415], [6.32, 5.727, 22.418], [10.115, 7.183, 18.081], [4.647, 2.592, 16.654], [8.054, 1.021, 18.645], [2.815, 0.476, 22.418], [4.634, 10.244, 16.767], [8.069, 5.406, 20.602], [1.072, 8.128, 20.401], [6.317, 2.919, 22.369], [9.818, 4.29, 20.899], [6.352, 10.057, 18.854], [1.165, 5.06, 16.836], [8.165, 8.616, 13.811], [9.34, 0.61, 14.154], [6.127, 4.307, 15.061], [4.885, 9.172, 13.953], [4.383, 7.33, 11.786], [2.861, 3.871, 14.782], [4.651, 3.182, 14.61], [7.994, 10.65, 16.789], [5.393, 7.402, 17.192], [3.247, 8.945, 17.446], [3.115, 5.525, 13.93], [9.615, 8.881, 17.496], [1.059, 3.682, 14.228]]}, "run_times": ["melt and quench of 2 cells with the learned potential PET-MAD, 64 runs (157 atoms): 3,296 to 5,521 s each on 4 vCPUs (AMD EPYC, Intel Xeon).", "r²SCAN relaxation, 126 runs (157 atoms): 100 to 691 s each on 16 vCPUs (AMD EPYC, Intel Xeon).", "HSE06 single point, 4 runs (157 atoms): 333 to 671 s each on 16 vCPUs (AMD EPYC, Intel Xeon)."]}